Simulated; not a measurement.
{"formula": "Na4Ce3PuS8", "space_group": "R-3m", "property": "electric field gradients and quadrupole couplings", "method": {"name": "r²SCAN", "program": "dft", "known_error": "In our tests on 74 crystals, none a known magnet or with a U, 83 quadrupole couplings lay typically 10% from the measured ones, but small ones can be far off, and in four salts with nearly degenerate d orbitals Fe's Mössbauer splittings were mostly 1.6 to 3 times too large."}, "notes": ["The gradients are for atoms at rest. Vzz is the tensor's principal value of largest size. A coupling is the size of eQVzz/h, for the isotope's tabulated quadrupole moment Q (Stone, IAEA, INDC(NDS)-0833, 2021). A site's number counts its element's sites in the structure's order.", "Spin–orbit coupling is left out, which can move the gradients at and beside Ce and Pu. In our tests it moved some heavy elements' by next to nothing, and Bi's in Bi₂Se₃ by over half.", "The remaining notes are on the crystal's structure and ground state.", "r²SCAN leaves the 4f electron of trivalent Ce at the Fermi level, which can make an insulator a metal. A partly filled 4f shell has several states in r²SCAN, and a calculation can end in one that is up to 0.1 eV per atom above the lowest.", "A partly filled 5f shell has several states in r²SCAN, and a calculation can end in one that is up to 0.1 eV per atom above the lowest, with another gap and another ranking of the magnetic orders.", "r²SCAN puts the filled 5f levels of plutonium too high and the empty ones too low, so the real gap may be much wider than r²SCAN's.", "r²SCAN can choose the wrong magnetic order, or give one to a crystal that really has none."], "caution": "The crystal's structure or ground state is in some doubt; see the notes after the results.", "values": {"sites": {"Na1": {"Vzz_1e21_V_per_m2": -0.026, "asymmetry": 0.2, "Vzz_axis": "at 45° to its shortest bond (to S)", "isotope": "23Na", "quadrupole_coupling_size_MHz": 0.064, "highest_NQR_line_MHz": 0.032}, "Na2": {"Vzz_1e21_V_per_m2": 0.039, "asymmetry": 0.37, "Vzz_axis": "at right angles to c", "isotope": "23Na", "quadrupole_coupling_size_MHz": 0.097, "highest_NQR_line_MHz": 0.05}, "Ce": {"Vzz_1e21_V_per_m2": null}, "Pu": {"Vzz_1e21_V_per_m2": null}, "S1": {"Vzz_1e21_V_per_m2": 0.158, "asymmetry": 0.24, "isotope": "33S", "quadrupole_coupling_size_MHz": 0.264, "highest_NQR_line_MHz": 0.133}, "S2": {"Vzz_1e21_V_per_m2": 0.99, "asymmetry": 0.26, "isotope": "33S", "quadrupole_coupling_size_MHz": 1.65, "highest_NQR_line_MHz": 0.836}}}, "structure": {"cell": {"a": 8.307, "c": 19.788}, "sites": [["Na", "3a", 0, 0, 0], ["Na", "9e", 0.5, 0, 0], ["Ce", "9d", 0.5, 0, 0.5], ["Pu", "3b", 0, 0, 0.5], ["S", "6c", 0, 0, 0.2454], ["S", "18h", 0.1651, 0.8349, 0.5776]], "relaxed_in": "r²SCAN", "starting_structure": "a calculated one from the Alexandria database"}, "ground_state": {"method": "r²SCAN", "program": "dft", "energy_above_hull_meV_per_atom": 0, "magnetic_order": "antiferromagnetic"}, "notes_on_the_results": {"notes": ["In 10²¹ V/m², Vzz comes out as +4.63 (asymmetry 0.10) at Ce and +13.9 (asymmetry 0.01) at Pu. That isn't given as a value, since the f shell may be partly filled, and this calculation can't be relied on for which of its orbitals are filled.", "The gradients are those of the magnetic state, whose order, uneven filling of the orbitals or slight distortion can give a site a gradient or an asymmetry that the structure's symmetry forbids. Where it makes a site's atoms differ, the largest is given. Vzz runs from +4.43 to +4.63 at Ce and from +0.69 to +0.99 at S2. An NQR line leaves out the hyperfine field of that order, which would split it.", "The remaining notes are on the crystal's structure and ground state.", "The ground state's moments on plutonium are the spins alone, without the orbital moments that spin–orbit coupling brings. The real moments on plutonium, and their order, may be quite different, or they may vanish.", "The ground state's band edges weren't searched for again with spin–orbit coupling, so its gap with that may be too wide."]}, "run_times": {"this_property": ["r²SCAN single point with electric field gradients, 2 runs (32 atoms, 64 k-points, spin-polarised): 2.9 to 9.0 min each on 16 vCPUs."]}}